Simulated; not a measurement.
{"formula": "SrMo3(BO3)4", "space_group": "P1", "property": "band gap", "method": {"name": "HSE06, without phonons or spin–orbit coupling", "program": "dft", "known_error": "In our one test on a magnet of a 4d or 5d metal HSE06's gap was about 2 eV wider than the measured one, and in 44 magnetic insulators of 3d metals it missed by 0.7 eV on average."}, "notes": ["Whether the gap is direct is judged in the zone of the magnetic cell, which is twice as large as the crystal's primitive cell and folds its bands.", "An atomic sphere holds only a third to three quarters of a 4d or 5d ion's spin.", "The remaining notes are on the crystal's structure and ground state.", "The gap in r²SCAN+U may be too narrow, but a U on Mo or W can also open a gap in a crystal that is really a metal.", "r²SCAN+U can choose the wrong magnetic order, or give one to a crystal that really has none.", "With a U, an order of the d orbitals can distort a crystal far more than it really does."], "caution": "Some of these results are doubtful; see the notes after them.", "values": {"band_gap_eV": 1.12, "gap_type": "direct", "least_direct_gap_eV": 1.12, "sizes_of_the_largest_moments_within_atomic_spheres_μB": {"Mo": 1.7}}, "structure": {"cell": {"a": 6.252, "b": 6.254, "c": 6.315, "alpha": 103.46, "beta": 102.97, "gamma": 103.09}, "sites": [["Sr", "1a", 0, 0, 0], ["Mo", "1a", 0.0044, 0.5495, 0.4474], ["Mo", "1a", 0.4509, 0.9985, 0.5551], ["Mo", "1a", 0.5583, 0.4411, 0.9992], ["B", "1a", 0.0598, 0.5001, 0.9404], ["B", "1a", 0.4995, 0.9401, 0.062], ["B", "1a", 0.5048, 0.4975, 0.4998], ["B", "1a", 0.9463, 0.0553, 0.5019], ["O", "1a", 0.0345, 0.6207, 0.7919], ["O", "1a", 0.0883, 0.9134, 0.5036], ["O", "1a", 0.2276, 0.3925, 0.9805], ["O", "1a", 0.3655, 0.6368, 0.5005], ["O", "1a", 0.3772, 0.965, 0.2103], ["O", "1a", 0.5114, 0.0912, 0.9268], ["O", "1a", 0.512, 0.364, 0.646], ["O", "1a", 0.6079, 0.7726, 0.0223], ["O", "1a", 0.6389, 0.4894, 0.3533], ["O", "1a", 0.8002, 0.039, 0.6316], ["O", "1a", 0.9076, 0.4884, 0.0762], ["O", "1a", 0.9646, 0.1997, 0.3716]], "relaxed_in": "r²SCAN+U (U = 2.7 eV on Mo)", "starting_structure": "a calculated one from the Alexandria database"}, "ground_state": {"method": "r²SCAN+U", "program": "dft", "energy_above_hull_meV_per_atom": 53, "band_gap_eV": 1.03, "magnetic_order": "antiferromagnetic"}, "notes_on_the_results": {"notes": ["HSE06 can hold up moments and open a false gap in a compound of a 4d or 5d metal that is really a metal, as many ruthenates and molybdates are.", "The remaining notes are on the crystal's structure and ground state.", "The crystal's structure is within 0.1 Å of space group C2.", "The crystal's relaxation began in space group R32 with 20 atoms in the primitive cell, and didn't keep that symmetry.", "Against the structure on which the magnetic orders were first compared, the lowest one's relaxation shifts atoms by up to 0.11 Å.", "A U works against bonds between atoms of Mo or W, and favours moments in their place. In this crystal, atoms of Mo or W have moments, and their polyhedra share edges or faces. Not all such neighbours really bond. But if these do, their moments, their couplings and the gap may be false, and a form with shorter bonds may be more stable. An oxide may also seem much more stable than it is: of 36 with such moments, the U lowered the energy above the hull in 28, and by over 100 meV per atom in 11."]}, "run_times": {"this_property": ["HSE06 single point with band energies, 2 runs (40 atoms, 18 k-points, bands at 8 k-points, spin-polarised): 2.5 to 3.6 min each on 16 vCPUs (AMD EPYC).", "PBEsol+U single point, 2 runs (40 atoms, 8 k-points, spin-polarised): 26 s each on 4 vCPUs (AMD EPYC).", "PBEsol+U search for the lowest filling of the orbitals (40 atoms, 8 k-points, spin-polarised, light settings): 9.6 min on 4 vCPUs (AMD EPYC).", "Together these used 2.3 vCPU-hours."]}}